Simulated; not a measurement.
{"formula": "Ni2Si", "space_group": "Pnma", "property": "relaxed structure and ground state", "method": {"name": "rev-vdW-DF2", "program": "VASP 6.6.1", "in_general": "The crystal is relaxed with density functional theory in VASP, a plane-wave PAW code, using rev-vdW-DF2, a nonlocal van der Waals functional, with spin. DFT starts from a learned potential's guess (PET-MAD or PET-OMat) where that lies near the starting structure, and from the starting structure too where the guess goes far. A few collinear magnetic orders are tried wherever a moment survives, and the relaxation keeps the starting symmetry unless such an order lowers it. All this is at 0 K, for perfectly ordered crystals, without zero-point energy, spin–orbit coupling or a Hubbard U. VASP gives the energies, forces and stresses, and our own optimiser moves the atoms and the cell, with the stress corrected for the finite cutoff."}, "structure": {"cell": {"a": 5.004, "b": 3.72, "c": 7.036}, "sites": [["Ni", "4c", 0.0405, 0.25, 0.2041], ["Ni", "4c", 0.1693, 0.25, 0.5606], ["Si", "4c", 0.2131, 0.25, 0.886]], "relaxed_in": "rev-vdW-DF2", "starting_structure": "a measured one from the Crystallography Open Database", "before_relaxation": {"space_group": "Pnma", "cell": {"a": 4.99, "b": 3.72, "c": 7.06}, "sites": [["Ni", "4c", 0.042, 0.25, 0.203], ["Ni", "4c", 0.175, 0.25, 0.563], ["Si", "4c", 0.237, 0.25, 0.886]]}}, "values": {"volume_Å3_per_atom": 10.91, "density_g_per_cm3": 7.38, "formation_energy_eV_per_atom": -0.54, "band_gap_eV": 0.0, "magnetic_order": "none"}, "measured": ["Measured at an unlisted temperature: a = 4.990 Å, b = 3.720 Å and c = 7.060 Å (Toman, Acta Crystallographica 5, 329, 1952; COD 2310985). The relaxed volume is 0.1% smaller. In the measured cell, the relaxed fractional coordinates put every atom within 0.12 Å of its measured place."], "notes_on_the_results": {"notes": ["Relaxed Ni₂Si: space group Pnma, 12 atoms in the primitive cell, 10.91 Å³ per atom, 7.38 g/cm³", "Neighbours: Ni1 has 5 Si (2 at 2.34, 1 at 2.40 and 2 at 2.57 Å) and 8 Ni at 2.57 to 2.70 Å. Ni2 has 5 Si (1 at 2.30, 3 at 2.31 and 1 at 2.75 Å) and 8 Ni at 2.57 to 2.70 Å. Si has 10 Ni at 2.30 to 2.75 Å. The shortest Si–Si distance is 3.15 Å.", "Formation energy: −0.540 eV per atom, from ferromagnetic fcc Ni (space group Fm-3m) and Si (space group Fd-3m).", "Magnetism: no moments. No lower state came from starting with parallel spins.", "Band gap (rev-vdW-DF2): none, so it is a metal. The density of states at the Fermi level, averaged over about 0.1 eV, is 0.49 per eV per atom."]}, "run_times": {"this_calculation": ["VASP, rev-vdW-DF2 single point, 5 runs (12 atoms): from 62 s (180 k-points, light settings) to 2.9 min (180 k-points, spin-polarised, light settings) on 16 vCPUs, summing to 11 min.", "The learned potential PET-OMat, finite-difference Hessian to precondition DFT's relaxation, 2 runs (12 atoms): 9 to 14 s each on 4 vCPUs (AMD EPYC).", "VASP, rev-vdW-DF2 relaxation, 2 runs (12 atoms, 3 steps): 5.5 min (144 k-points) and 9.3 min (360 k-points) on 16 vCPUs (AMD EPYC).", "VASP, rev-vdW-DF2 single point with band energies (12 atoms, 336 k-points, bands at 180 k-points): 7.8 min on 16 vCPUs (AMD EPYC).", "Together these used 8.9 vCPU-hours."]}}